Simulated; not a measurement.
{"formula": "GaN", "space_group": "P6_3mc", "property": "the electronic and static permittivities, Born charges and optical vibrations at Γ", "method": {"name": "the dielectric response, starting from the crystal as relaxed in HSE06+D3", "program": "our DFT code", "run_in": "HSE06+D3", "as_run": ["Our DFT code calculated the response to a field and the vibrations at Γ by perturbation theory in HSE06+D3, for the relaxed crystal."], "by_quantity": ["birefringence: HSE06+D3, of the electrons alone, at long wavelengths; in size", "refractive index: HSE06+D3, of the electrons alone, at long wavelengths"], "in_general": "Perturbation theory gives the electronic permittivity and, except in most magnets, the Born charges. Where it can't take the ground state's functional, another stands in. Harmonic vibrations give the ions' part. Against measurements, r²SCAN's electronic permittivity was typically 5% off (HSE06's 2%), at worst 31% high or 66% low, and the top frequency 3%. Across 120 crystals, r²SCAN's static permittivity was typically 4% off below 20, and 21% above. Our DFT code gives the electrons' response and force constants. A repeat uses VASP. Our own scripts take slopes where runs give only forces or Berry phases, impose symmetry and sum rules, find the modes, and apply Gonze and Lee's formulas."}, "notes": ["Our DFT code calculated the response to a field and the vibrations at Γ by perturbation theory in HSE06+D3, for the relaxed crystal."], "values": {"electronic_permittivity": 5.05, "static_permittivity": 9.3, "refractive_index": 2.248, "birefringence": 0.031, "lowest_optical_vibration_at_Γ_in_cm⁻¹": 144, "highest_vibration_at_Γ_without_the_longitudinal_shift_in_cm⁻¹": 727, "highest_vibration_at_Γ_with_the_longitudinal_shift_in_cm⁻¹": 772}, "structure": {"cell": {"a": 3.161, "c": 5.14}, "sites": [["Ga", "2b", "1/3", "2/3", 0], ["N", "2b", "1/3", "2/3", 0.3773]], "relaxed_in": "HSE06+D3", "starting_structure": "a calculated one from the Materials Project"}, "notes_on_the_results": {"notes": ["Electronic permittivity ε∞, with the ions held: 5.01 in the plane of a and b and 5.15 along c, with a mean of 5.05. Well below the gap and above the vibrations, the mean gives a refractive index of 2.248, and the birefringence is 0.031, with the higher index for a field along c.", "Born charges in e, as means over directions: Ga +2.68, N −2.68. For a shift and a field along c they are +2.76 and −2.76.", "Static permittivity, with the ions free and the cell held: 8.96 in the plane of a and b and 9.92 along c, with a mean of 9.28. Of the 4.23 that the ions add to the mean, 2.64 comes from the vibration at 577 cm⁻¹ (kinetic energy 83% N and 17% Ga) and 1.59 from that at 551 cm⁻¹ (83% N and 17% Ga). The polar vibrations' mean frequency, weighted by what each adds and taken over inverse squares, is 567 cm⁻¹.", "Optical vibrations at Γ, without the longitudinal shift, in cm⁻¹: 144 (×2), 345, 551*, 577* (×2), 589 (×2), 727. Those marked * are infrared-active. The lowest one's kinetic energy is 88% Ga and 12% N, and the highest one's 100% N. With the field that a long polar wave brings, the highest frequency in any direction is 772 cm⁻¹, and that vibration's kinetic energy is 83% N and 17% Ga."]}, "run_times": {"this_calculation": ["Our DFT code, HSE06+D3 DFPT Γ-point phonons with their ground state (4 atoms, 486 k-points): 90 s on 16 vCPUs (Intel Xeon).", "Our DFT code, HSE06 single point (4 atoms, 144 k-points): 7 s on 16 vCPUs (Intel Xeon).", "Our DFT code, HSE06 DFPT permittivity and Born charges with their ground state (4 atoms, 144 k-points, 600-point k-mesh for the field's response in a reduced basis, 48-point k-mesh for the exact exchange in that response): 86 s on 16 vCPUs (Intel Xeon).", "Together these used 49 vCPU-minutes."]}}